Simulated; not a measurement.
{"formula": "Na7Y2(P3O10)(P2O7)2", "space_group": "P2/c", "property": "relaxed structure and formation energy", "method": {"name": "r²SCAN", "program": "dft", "known_error": "On oxides and halides in our tests, it missed measured formation enthalpies by 0.07 eV per atom and volumes by 1% on average. Its competing phases and elements may have used any of our builds. Put on one zero, their energies agreed within 0.13 meV per atom in nine of ten, but about one magnetic run in fifty ended in another state."}, "notes": ["A learned potential took the relaxation's first steps, and DFT finished it. No distortion of lower symmetry was looked for, except any that an order of spins or orbitals brings, so the crystal may be unstable against one.", "The hull is built from a list of measured and predicted phases of these elements, in the same method. Most of those were relaxed by a learned potential and then loosely by DFT, which in a few left the potential's cell as it was.", "In our tests the cohesive energies of 22 transition metals missed by 0.4 eV per atom on average, and a compound carries its elements' errors in proportion.", "A label such as Na1 counts that element's sites, in the structure's order.", "The formation energy is relative to bcc Na, hcp Y (ferromagnetic in r²SCAN, unlike the real metal; the moments lower that metal by about 40 meV per Y atom), black P (measured enthalpies usually start from red P or else from white P, which lies higher) and O₂ molecules.", "Our list of phases has no other structure of this formula, so none was compared.", "The gap in r²SCAN is typically 20 to 30% too narrow, by our tests."], "structure": {"cell": {"a": 16.144, "b": 5.385, "c": 12.29, "beta": 97.67}, "sites": [["Na", "2e", 0, 0.2205, 0.25], ["Na", "4g", 0.094, 0.3554, 0.9642], ["Na", "4g", 0.3642, 0.3369, 0.1105], ["Na", "4g", 0.4368, 0.2023, 0.485], ["Y", "4g", 0.2255, 0.1512, 0.3144], ["P", "2f", 0.5, 0.9217, 0.25], ["P", "4g", 0.1098, 0.3436, 0.6969], ["P", "4g", 0.2226, 0.1291, 0.5561], ["P", "4g", 0.37, 0.3655, 0.8433], ["O", "4g", 0.0349, 0.443, 0.624], ["O", "4g", 0.106, 0.0761, 0.7354], ["O", "4g", 0.1367, 0.4778, 0.2923], ["O", "4g", 0.1542, 0.0479, 0.4647], ["O", "4g", 0.1865, 0.3555, 0.6224], ["O", "4g", 0.2501, 0.0777, 0.1364], ["O", "4g", 0.2921, 0.2497, 0.5022], ["O", "4g", 0.2985, 0.1868, 0.8487], ["O", "4g", 0.3401, 0.3836, 0.296], ["O", "4g", 0.4226, 0.266, 0.747], ["O", "4g", 0.428, 0.3759, 0.9493], ["O", "4g", 0.4846, 0.0595, 0.1439]], "relaxed_in": "r²SCAN", "before_relaxation": {"source": "a calculated one from the Materials Project", "space_group": "P2/c", "cell": {"a": 16.431, "b": 5.46, "c": 12.44, "beta": 97.85}, "sites": [["Na", "2e", 0, 0.217, 0.25], ["Na", "4g", 0.0942, 0.3537, 0.9624], ["Na", "4g", 0.363, 0.3365, 0.1103], ["Na", "4g", 0.436, 0.2007, 0.4832], ["Y", "4g", 0.2253, 0.1514, 0.3129], ["P", "2f", 0.5, 0.9167, 0.25], ["P", "4g", 0.1098, 0.3429, 0.6951], ["P", "4g", 0.2214, 0.1276, 0.5542], ["P", "4g", 0.3696, 0.3633, 0.843], ["O", "4g", 0.0349, 0.4407, 0.6232], ["O", "4g", 0.1064, 0.0776, 0.7348], ["O", "4g", 0.1376, 0.4775, 0.2893], ["O", "4g", 0.1543, 0.0467, 0.4618], ["O", "4g", 0.1849, 0.3533, 0.6193], ["O", "4g", 0.248, 0.0783, 0.1346], ["O", "4g", 0.2907, 0.248, 0.5017], ["O", "4g", 0.301, 0.178, 0.8471], ["O", "4g", 0.3378, 0.3896, 0.2953], ["O", "4g", 0.4236, 0.2708, 0.7478], ["O", "4g", 0.4264, 0.3785, 0.9495], ["O", "4g", 0.4841, 0.0542, 0.1442]]}}, "values": {"formation_energy_eV_per_atom": -2.672, "energy_above_hull_meV_per_atom": 9, "cohesive_energy_eV_per_atom": 5.36, "band_gap_eV": 5.66, "gap_is_direct": true, "least_direct_gap_eV": 5.66, "density_g_per_cm3": 2.95, "volume_Å3_per_atom": 13.24, "magnetic_order": "none", "dimensions_of_bonding": 3, "is_polar": false, "nearest_neighbours_Å": {"P–O": 1.49, "Y–O": 2.18, "Na–O": 2.26}, "neighbours": {"Na1": "6 O (2 at 2.37, 2 at 2.50 and 2 at 2.60 Å)", "Na2": "5 O at 2.26 to 2.77 Å [1 more O at 3.22 Å]", "Na3": "6 O (4 at 2.36 to 2.44 and 2 at 2.77 to 2.80 Å) [2 more O at 3.33 to 3.35 Å]", "Na4": "6 O (5 at 2.29 to 2.45 and 1 at 2.80 Å) [1 more O at 3.15 Å]", "Y": "7 O at 2.18 to 2.47 Å [YO₇ pentagonal bipyramid]", "P1, P2, P3 and P4": "4 O at 1.49 to 1.64 Å", "O1, O11 and O12": "1 P at 1.49 to 1.50 Å and 3 Na at 2.26 to 2.54 Å", "O2, O4 and O6": "1 P at 1.51 to 1.53 Å, 1 Na at 2.37 to 2.38 Å and 1 Y at 2.31 to 2.38 Å", "O3": "1 P at 1.53 Å, 1 Y at 2.26 Å and 2 Na at 2.48 and 2.60 Å", "O5 and O10": "2 P at 1.60 to 1.64 Å (127 to 132° apart) and 1 Na at 2.77 to 2.80 Å", "O7 and O9": "1 P at 1.52 Å, 2 Na (1 at 2.38 to 2.39 and 1 at 2.77 to 2.80 Å) and 1 Y at 2.27 to 2.47 Å", "O8": "1 P at 1.51 Å and 1 Y at 2.18 Å"}, "shortest_distances_of_other_pairs_Å": {"Na–Na": 2.97, "Na–P": 3.02, "Na–Y": 3.64}, "lowest_mixture_of_other_formulas": [{"formula": "Na5P3O10", "space_group": "C2/c", "share_of_atoms": 0.45, "formation_energy_eV_per_atom": -2.42, "structure_is_from": "the Materials Project"}, {"formula": "YPO4", "space_group": "I4_1/amd", "share_of_atoms": 0.3, "formation_energy_eV_per_atom": -3.301, "structure_is_from": "the Materials Project"}, {"formula": "NaPO3", "space_group": "P-1", "share_of_atoms": 0.25, "formation_energy_eV_per_atom": -2.407, "structure_is_from": "the Materials Project"}], "energy_above_that_mixture_meV_per_atom": 9}, "notes_on_the_results": {"notes": ["Through its 5 to 6 O, each Na shares edges with 2 to 4 Na, 0 to 2 Y and 1 to 2 P, and corners with 1 to 2 Na (Na–O–Na 93 to 128°), 0 to 2 Y and 2 to 5 P. Through its 7 O, Y shares edges with 3 Na and 1 P, and corners with 3 Na and 5 P. Through its 4 O, each P shares edges with 0 to 2 Na and 0 to 1 Y, and corners with 2 to 8 Na, 0 to 2 Y and 1 to 2 P (P–O–P 127 to 132°).", "The relaxed crystal is itself among the listed phases, one from the Materials Project, and the Materials Project or the COD lists a sample in its space group.", "No moments survive from a start with parallel spins.", "The band gap is direct, at Γ. The valence bands are as high at the zone-boundary point k = (0.5, 0, 0), to within 0.01 eV. Here k is in the reciprocal axes of the conventional cell."]}, "run_times": {"relaxation_and_ground_state": ["The learned potential PET-MAD, first guess at the structure, which DFT may not use (80 atoms): 39 s on 4 vCPUs (AMD EPYC).", "r²SCAN single point, 2 runs (80 atoms): 12 s (12 k-points, spin-polarised) and 40 s (36 k-points) on 16 vCPUs.", "r²SCAN relaxation (80 atoms, 12 k-points, 8 steps): 24 s on 16 vCPUs (AMD EPYC).", "r²SCAN single point with band energies, 2 runs (80 atoms, 12 k-points): 32 s (bands at 10 k-points) and 73 s (bands at 45 k-points) on 16 vCPUs (Intel Xeon).", "Together these used 51 vCPU-minutes."]}}